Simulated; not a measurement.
{"formula": "Ta4AlC3", "space_group": "P6_3/mmc", "property": "a calculation that gave no result", "of": "the optical frequencies, with the atoms that move in each", "method": {"name": "lattice dynamics at Γ, starting from the crystal as relaxed in vdW-DF2", "program": "VASP 6.6.1", "in_general": "The harmonic frequencies at the zone centre of the primitive cell are calculated in the ground state's own method and magnetic order, for a metal or an insulator. They leave out the longitudinal shift, anharmonicity and the rest of the zone, so they can't show that a crystal is stable. Against 15 or more crystals' measurements, r²SCAN's and HSE06's highest frequency was typically 2 or 3% off, more if soft. Our DFT code gives the force constants, or VASP the forces on displaced atoms, from which our own scripts take them. The scripts impose the crystal's symmetry and the acoustic sum rule, and find the modes.", "caveats": ["Two forms have this group. This is α, of the Ti₄AlN₃ type, and β is calculated apart."]}, "notes": ["Its times may leave out other runs that it had begun."], "structure": {"cell": {"a": 3.194, "c": 24.525}, "sites": [["Ta", "4e", 0, 0, 0.1584], ["Ta", "4f", "1/3", "2/3", 0.0556], ["Al", "2c", "1/3", "2/3", 0.25], ["C", "2a", 0, 0, 0], ["C", "4f", "1/3", "2/3", 0.6084]], "relaxed_in": "vdW-DF2", "starting_structure": "a measured one from the Crystallography Open Database"}, "notes_on_the_results": {"notes": ["The electrons did not reach self-consistency in VASP."]}, "run_times": {"this_calculation": ["VASP, vdW-DF2 forces in one displaced cell for Γ phonons, 3 runs (16 atoms, 512 k-points): 15 to 17 min each on 16 vCPUs, summing to 48 min.", "VASP, vdW-DF2 forces in one displaced cell for Γ phonons, with its SCF unconverged (16 atoms, 512 k-points): 23 min on 16 vCPUs (AMD EPYC).", "Together these used 19 vCPU-hours."]}}